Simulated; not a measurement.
{"formula": "Sr2CuGa3Sn4", "space_group": "P-4m2", "property": "electric field gradients and quadrupole couplings", "method": {"name": "r²SCAN", "program": "dft", "known_error": "In our tests on 74 crystals, 83 quadrupole couplings of various elements lay typically 10% from the measured ones, and within 25% four times in five, though small ones can be far off."}, "notes": ["The gradients are for atoms at rest. Vzz is the tensor's principal value of largest size. A coupling is the size of eQVzz/h, for the isotope's tabulated quadrupole moment Q (Stone, IAEA, INDC(NDS)-0833, 2021). A site's number counts its element's sites in the structure's order.", "Spin–orbit coupling is left out, which can move the gradients at and beside Sn. In our tests it moved some heavy elements' by next to nothing, and Bi's in Bi₂Se₃ by over half.", "The remaining notes are on the crystal's structure and ground state.", "r²SCAN puts grey tin, the reference for Sn, about 0.1 eV per atom too far below white tin, the metal (against the real difference in Mehl et al., arXiv:2010.07168). So a metal's formation energy can be about 0.1 eV too high for each Sn atom, as our fit to measured intermetallics also finds, with a wide scatter. That changes its energy above the hull only where elemental Sn is a competing phase."], "values": {"sites": {"Sr": {"Vzz_1e21_V_per_m2": -1.01, "asymmetry": 0.06, "isotope": "87Sr", "quadrupole_coupling_size_MHz": 7.42, "highest_NQR_line_MHz": 1.24}, "Cu": {"Vzz_1e21_V_per_m2": -1.56, "asymmetry": 0.0, "Vzz_axis": "along c", "isotope": "63Cu", "quadrupole_coupling_size_MHz": 8.27, "highest_NQR_line_MHz": 4.14}, "Ga1": {"Vzz_1e21_V_per_m2": -6.03, "asymmetry": 0.0, "isotope": "69Ga", "quadrupole_coupling_size_MHz": 24.9, "highest_NQR_line_MHz": 12.5}, "Ga2": {"Vzz_1e21_V_per_m2": -3.42, "asymmetry": 0.08, "isotope": "69Ga", "quadrupole_coupling_size_MHz": 14.2, "highest_NQR_line_MHz": 7.08}, "Sn1": {"Vzz_1e21_V_per_m2": -13.1, "asymmetry": 0.0}, "Sn2": {"Vzz_1e21_V_per_m2": -14.4, "asymmetry": 0.0}, "Sn3": {"Vzz_1e21_V_per_m2": -9.89, "asymmetry": 0.62}}}, "structure": {"cell": {"a": 4.866, "c": 10.658}, "sites": [["Sr", "2g", 0, 0.5, 0.2311], ["Cu", "1a", 0, 0, 0], ["Ga", "1b", 0.5, 0.5, 0], ["Ga", "2g", 0, 0.5, 0.6305], ["Sn", "1c", 0.5, 0.5, 0.5], ["Sn", "1d", 0, 0, 0.5], ["Sn", "2g", 0, 0.5, 0.8796]], "relaxed_in": "r²SCAN", "starting_structure": "a calculated one from the Alexandria database"}, "ground_state": {"method": "r²SCAN", "program": "dft", "energy_above_hull_meV_per_atom": 98, "magnetic_order": "none"}, "notes_on_the_results": {"notes": ["By Löwdin's projections, Cu's d orbitals hold 9.77 electrons, and dxy + dx²−y² − (dxz + dyz)/2 − dz² is −0.01, with z along the axis of Vzz. These counts move charge from anions to cations, so they compare only between sites with like neighbours, and to about 0.03 electron. A positive imbalance makes Vzz more positive, but uneven p orbitals, which aren't counted, often outweigh it.", "At Sr, Ga1, Ga2, Sn1, Sn2 and Sn3, a coarser mesh of k-points may change the gradient by up to a quarter, or by 0.04 × 10²¹ V/m² where it is small."]}, "run_times": {"this_property": ["r²SCAN single point with electric field gradients (10 atoms, 1,568 k-points): 44 s on 16 vCPUs (Intel Xeon).", "r²SCAN single point with electric field gradients (10 atoms, 726 k-points): 1.7 min on 4 vCPUs (Intel Xeon).", "r²SCAN single point (10 atoms, 384 k-points): 80 s on 4 vCPUs (Intel Xeon).", "Together these used 24 vCPU-minutes."]}}